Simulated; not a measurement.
{"material": "amorphous Sc₀.₆Hf₀.₄O₁.₇ on 4H-SiC", "family": "amorphous insulators on GaN and silicon carbide", "design": {"channel": "4H-SiC", "host": "Sc", "guest": "Hf", "share": 0.4, "nitrogen": 0}, "what": "one periodic stack of amorphous Sc₀.₆Hf₀.₄O₁.₇ and 4H-SiC(0001), with two interfaces", "formula": "Hf15Sc22C120H24O75Si120", "method": "Quenched from the melt with the learned potential PET-MAD, and partly relaxed in r²SCAN with the channel's inner planes held. The barriers use this stack's line-up, HSE06 edges for the channel, and dielectric-dependent PBE0 edges for the vibrating glass. The channel is two mirrored halves, whose backs are capped with hydrogen and face each other across a gap.", "check_against_measurements": {"summary": "Barriers for holes were compared with 18 photoemission values from three groups, mostly of simple oxides on GaN. A change of insulator within one group's values was 0.63 eV off, against 1.03 eV for predicting no change, but among the metal oxides alone it was hardly better than predicting no change. Barriers for electrons failed the same check (1.6 eV off, no better than no change), and oxynitrides, the interface's own dipole and the other properties are unchecked.", "properties": {"barrier for holes": {"bar": "missed, with an error in a change of 0.63 eV, where 0.5 was allowed and predicting no change gives 1.03", "least_change_taken_as_resolved": "0.65 eV"}}, "failed": {"barrier for electrons": "an error in a change of 1.63 eV, against a bar of 0.50 and 1.60 for predicting no change"}}, "known_limit": "Against 12 measured cases on GaN and SiC, ten of this method's conduction edges were within about 0.8 eV, as often high as low. MgO's was about 3 eV too low, and that of an oxide of Al and Ti 1.5 eV too high. So a change in the barrier for electrons between insulators was no better than predicting none.", "caveats": ["By our own rule, a cell is partly crystallised if its cations' strongest Bragg peak is over half a perfect crystal's. Glassy ones have 0.15 to 0.4 of it, and some lie between.", "The hybrid's gaps of these glasses can miss those of real films by about 2 eV either way. Silica's is 9.9 eV against a measured 8.9 (Afanas'ev and Stesmans, 2000), and MgO's barriers on GaN are 2.3 eV for holes and 0.1 for electrons, against a measured 1.2 and 2.8 (Supardan and colleagues, 2019)."], "quench_ps": 13.8, "partly_crystallised": false, "strongest_bragg_peak_of_the_cations": 0.382, "barriers_ev": {"electrons": 0.597, "holes": 2.368}, "r2scan_gap_at_one_k_point_ev": 2.64, "largest_force_left_ev_angstrom": 0.108, "structure_from_learned_potential": {"lattice_angstrom": [[9.228, 5.328, 0.0], [-9.228, 5.328, 0.0], [0.0, 0.0, 43.923]], "sites_fractional": [["Si", 0.0004, 0.5024, 0.6252], ["Si", 0.161, 0.833, 0.6242], ["Si", 0.9967, 0.0034, 0.6249], ["Si", 0.166, 0.3336, 0.6259], ["Si", 0.3341, 0.669, 0.6254], ["Si", 0.3356, 0.172, 0.6246], ["Si", 0.4988, 0.5011, 0.6231], ["Si", 0.6678, 0.8371, 0.6233], ["Si", 0.4949, 0.9995, 0.6255], ["Si", 0.6656, 0.3351, 0.6223], ["Si", 0.8312, 0.6676, 0.6237], ["Si", 0.8303, 0.1683, 0.6241], ["C", 0.1672, 0.6685, 0.6104], ["C", 0.33, 0.0012, 0.6106], ["C", 0.166, 0.1682, 0.6108], ["C", 0.3308, 0.5011, 0.6105], ["C", 0.499, 0.8347, 0.6104], ["C", 0.4988, 0.3355, 0.6086], ["C", 0.6655, 0.6687, 0.6095], ["C", 0.8328, 0.0028, 0.6093], ["C", 0.6627, 0.1653, 0.61], ["C", 0.8352, 0.5024, 0.6096], ["C", 0.9973, 0.8364, 0.6101], ["C", 1.0, 0.3353, 0.6109], ["Si", 0.1669, 0.6668, 0.5671], ["Si", 0.3327, 0.0003, 0.5671], ["Si", 0.1665, 0.167, 0.5672], ["Si", 0.3324, 0.5, 0.5671], ["Si", 0.4996, 0.8335, 0.567], ["Si", 0.4993, 0.3334, 0.5662], ["Si", 0.6665, 0.667, 0.5665], ["Si", 0.8334, 0.0004, 0.5666], ["Si", 0.6656, 0.1658, 0.5669], ["Si", 0.8342, 0.5006, 0.5666], ["Si", 0.9996, 0.8342, 0.5669], ["Si", 0.0002, 0.3338, 0.5673], ["C", 0.1667, 0.5, 0.5524], ["C", 0.3333, 0.8333, 0.5524], ["C", 0.1667, 1.0, 0.5524], ["C", 0.3333, 0.3333, 0.5524], ["C", 0.5, 0.6667, 0.5524], ["C", 0.5, 0.1667, 0.5524], ["C", 0.6667, 0.5, 0.5524], ["C", 0.8333, 0.8333, 0.5524], ["C", 0.6667, 1.0, 0.5524], ["C", 0.8333, 0.3333, 0.5524], ["C", 0.0, 0.6667, 0.5524], ["C", 0.0, 0.1667, 0.5524], ["Si", 0.1667, 0.5, 0.5093], ["Si", 0.3333, 0.8333, 0.5093], ["Si", 0.1667, 1.0, 0.5093], ["Si", 0.3333, 0.3333, 0.5093], ["Si", 0.5, 0.6667, 0.5093], ["Si", 0.5, 0.1667, 0.5093], ["Si", 0.6667, 0.5, 0.5093], ["Si", 0.8333, 0.8333, 0.5093], ["Si", 0.6667, 1.0, 0.5093], ["Si", 0.8333, 0.3333, 0.5093], ["Si", 0.0, 0.6667, 0.5093], ["Si", 0.0, 0.1667, 0.5093], ["C", 0.1667, 0.6667, 0.4949], ["C", 0.3333, 0.0, 0.4949], ["C", 0.1667, 0.1667, 0.4949], ["C", 0.3333, 0.5, 0.4949], ["C", 0.5, 0.8333, 0.4949], ["C", 0.5, 0.3333, 0.4949], ["C", 0.6667, 0.6667, 0.4949], ["C", 0.8333, 0.0, 0.4949], ["C", 0.6667, 0.1667, 0.4949], ["C", 0.8333, 0.5, 0.4949], ["C", 0.0, 0.8333, 0.4949], ["C", 0.0, 0.3333, 0.4949], ["Si", 0.1667, 0.6667, 0.4519], ["Si", 0.3333, 0.0, 0.4519], ["Si", 0.1667, 0.1667, 0.4519], ["Si", 0.3333, 0.5, 0.4519], ["Si", 0.5, 0.8333, 0.4519], ["Si", 0.5, 0.3333, 0.4519], ["Si", 0.6667, 0.6667, 0.4519], ["Si", 0.8333, 0.0, 0.4519], ["Si", 0.6667, 0.1667, 0.4519], ["Si", 0.8333, 0.5, 0.4519], ["Si", 0.0, 0.8333, 0.4519], ["Si", 0.0, 0.3333, 0.4519], ["C", 1.0, 0.5, 0.4377], ["C", 0.1667, 0.8333, 0.4377], ["C", 0.0, 0.0, 0.4377], ["C", 0.1667, 0.3333, 0.4377], ["C", 0.3333, 0.6667, 0.4377], ["C", 0.3333, 0.1667, 0.4377], ["C", 0.5, 0.5, 0.4377], ["C", 0.6667, 0.8333, 0.4377], ["C", 0.5, 1.0, 0.4377], ["C", 0.6667, 0.3333, 0.4377], ["C", 0.8333, 0.6667, 0.4377], ["C", 0.8333, 0.1667, 0.4377], ["Si", 1.0, 0.5, 0.3946], ["Si", 0.1667, 0.8333, 0.3946], ["Si", 0.0, 0.0, 0.3946], ["Si", 0.1667, 0.3333, 0.3946], ["Si", 0.3333, 0.6667, 0.3946], ["Si", 0.3333, 0.1667, 0.3946], ["Si", 0.5, 0.5, 0.3946], ["Si", 0.6667, 0.8333, 0.3946], ["Si", 0.5, 1.0, 0.3946], ["Si", 0.6667, 0.3333, 0.3946], ["Si", 0.8333, 0.6667, 0.3946], ["Si", 0.8333, 0.1667, 0.3946], ["C", 0.1667, 0.6667, 0.3803], ["C", 0.3333, 0.0, 0.3803], ["C", 0.1667, 0.1667, 0.3803], ["C", 0.3333, 0.5, 0.3803], ["C", 0.5, 0.8333, 0.3803], ["C", 0.5, 0.3333, 0.3803], ["C", 0.6667, 0.6667, 0.3803], ["C", 0.8333, 0.0, 0.3803], ["C", 0.6667, 0.1667, 0.3803], ["C", 0.8333, 0.5, 0.3803], ["C", 0.0, 0.8333, 0.3803], ["C", 0.0, 0.3333, 0.3803], ["H", 0.1667, 0.6667, 0.3559], ["H", 0.3333, 0.0, 0.3559], ["H", 0.1667, 0.1667, 0.3559], ["H", 0.3333, 0.5, 0.3559], ["H", 0.5, 0.8333, 0.3559], ["H", 0.5, 0.3333, 0.3559], ["H", 0.6667, 0.6667, 0.3559], ["H", 0.8333, 0.0, 0.3559], ["H", 0.6667, 0.1667, 0.3559], ["H", 0.8333, 0.5, 0.3559], ["H", 0.0, 0.8333, 0.3559], ["H", 0.0, 0.3333, 0.3559], ["Si", 0.9998, 0.4988, 0.9992], ["Si", 0.1668, 0.8305, 0.0002], ["Si", 0.0032, 0.0028, 0.9999], ["Si", 0.1683, 0.3318, 0.9993], ["Si", 0.3342, 0.6657, 0.9989], ["Si", 0.3348, 0.1657, 0.0005], ["Si", 0.5021, 0.5012, 0.9981], ["Si", 0.6675, 0.8316, 0.9995], ["Si", 0.4991, 0.997, 0.9997], ["Si", 0.6653, 0.3305, 0.9994], ["Si", 0.8302, 0.6643, 0.9998], ["Si", 0.8325, 0.1646, 0.9983], ["C", 0.166, 0.6642, 0.014], ["C", 0.3326, 0.9976, 0.014], ["C", 0.1678, 0.1668, 0.0146], ["C", 0.334, 0.4985, 0.0131], ["C", 0.5007, 0.8313, 0.0141], ["C", 0.5007, 0.3339, 0.0137], ["C", 0.6669, 0.6658, 0.0141], ["C", 0.8347, 0.0, 0.0134], ["C", 0.6671, 0.1649, 0.0138], ["C", 0.8337, 0.4995, 0.0136], ["C", 0.9991, 0.8325, 0.0134], ["C", 0.0, 0.3318, 0.0129], ["Si", 0.1665, 0.6661, 0.0571], ["Si", 0.3333, 0.9994, 0.0572], ["Si", 0.1668, 0.167, 0.0574], ["Si", 0.3336, 0.4997, 0.0566], ["Si", 0.5001, 0.8328, 0.057], ["Si", 0.5002, 0.3338, 0.0569], ["Si", 0.6664, 0.6663, 0.0571], ["Si", 0.8334, 0.0002, 0.0569], ["Si", 0.667, 0.1663, 0.0569], ["Si", 0.8335, 0.5001, 0.057], ["Si", 0.9996, 0.8332, 0.0571], ["Si", 0.9999, 0.333, 0.0567], ["C", 0.1667, 0.5, 0.0715], ["C", 0.3333, 0.8333, 0.0715], ["C", 0.1667, 1.0, 0.0715], ["C", 0.3333, 0.3333, 0.0715], ["C", 0.5, 0.6667, 0.0715], ["C", 0.5, 0.1667, 0.0715], ["C", 0.6667, 0.5, 0.0715], ["C", 0.8333, 0.8333, 0.0715], ["C", 0.6667, 1.0, 0.0715], ["C", 0.8333, 0.3333, 0.0715], ["C", 0.0, 0.6667, 0.0715], ["C", 0.0, 0.1667, 0.0715], ["Si", 0.1667, 0.5, 0.1146], ["Si", 0.3333, 0.8333, 0.1146], ["Si", 0.1667, 1.0, 0.1146], ["Si", 0.3333, 0.3333, 0.1146], ["Si", 0.5, 0.6667, 0.1146], ["Si", 0.5, 0.1667, 0.1146], ["Si", 0.6667, 0.5, 0.1146], ["Si", 0.8333, 0.8333, 0.1146], ["Si", 0.6667, 1.0, 0.1146], ["Si", 0.8333, 0.3333, 0.1146], ["Si", 0.0, 0.6667, 0.1146], ["Si", 0.0, 0.1667, 0.1146], ["C", 0.1667, 0.6667, 0.129], ["C", 0.3333, 0.0, 0.129], ["C", 0.1667, 0.1667, 0.129], ["C", 0.3333, 0.5, 0.129], ["C", 0.5, 0.8333, 0.129], ["C", 0.5, 0.3333, 0.129], ["C", 0.6667, 0.6667, 0.129], ["C", 0.8333, 0.0, 0.129], ["C", 0.6667, 0.1667, 0.129], ["C", 0.8333, 0.5, 0.129], ["C", 0.0, 0.8333, 0.129], ["C", 0.0, 0.3333, 0.129], ["Si", 0.1667, 0.6667, 0.172], ["Si", 0.3333, 0.0, 0.172], ["Si", 0.1667, 0.1667, 0.172], ["Si", 0.3333, 0.5, 0.172], ["Si", 0.5, 0.8333, 0.172], ["Si", 0.5, 0.3333, 0.172], ["Si", 0.6667, 0.6667, 0.172], ["Si", 0.8333, 0.0, 0.172], ["Si", 0.6667, 0.1667, 0.172], ["Si", 0.8333, 0.5, 0.172], ["Si", 0.0, 0.8333, 0.172], ["Si", 0.0, 0.3333, 0.172], ["C", 1.0, 0.5, 0.1862], ["C", 0.1667, 0.8333, 0.1862], ["C", 0.0, 0.0, 0.1862], ["C", 0.1667, 0.3333, 0.1862], ["C", 0.3333, 0.6667, 0.1862], ["C", 0.3333, 0.1667, 0.1862], ["C", 0.5, 0.5, 0.1862], ["C", 0.6667, 0.8333, 0.1862], ["C", 0.5, 1.0, 0.1862], ["C", 0.6667, 0.3333, 0.1862], ["C", 0.8333, 0.6667, 0.1862], ["C", 0.8333, 0.1667, 0.1862], ["Si", 1.0, 0.5, 0.2293], ["Si", 0.1667, 0.8333, 0.2293], ["Si", 0.0, 0.0, 0.2293], ["Si", 0.1667, 0.3333, 0.2293], ["Si", 0.3333, 0.6667, 0.2293], ["Si", 0.3333, 0.1667, 0.2293], ["Si", 0.5, 0.5, 0.2293], ["Si", 0.6667, 0.8333, 0.2293], ["Si", 0.5, 1.0, 0.2293], ["Si", 0.6667, 0.3333, 0.2293], ["Si", 0.8333, 0.6667, 0.2293], ["Si", 0.8333, 0.1667, 0.2293], ["C", 0.1667, 0.6667, 0.2437], ["C", 0.3333, 0.0, 0.2437], ["C", 0.1667, 0.1667, 0.2437], ["C", 0.3333, 0.5, 0.2437], ["C", 0.5, 0.8333, 0.2437], ["C", 0.5, 0.3333, 0.2437], ["C", 0.6667, 0.6667, 0.2437], ["C", 0.8333, 0.0, 0.2437], ["C", 0.6667, 0.1667, 0.2437], ["C", 0.8333, 0.5, 0.2437], ["C", 0.0, 0.8333, 0.2437], ["C", 0.0, 0.3333, 0.2437], ["H", 0.1667, 0.6667, 0.268], ["H", 0.3333, 0.0, 0.268], ["H", 0.1667, 0.1667, 0.268], ["H", 0.3333, 0.5, 0.268], ["H", 0.5, 0.8333, 0.268], ["H", 0.5, 0.3333, 0.268], ["H", 0.6667, 0.6667, 0.268], ["H", 0.8333, 0.0, 0.268], ["H", 0.6667, 0.1667, 0.268], ["H", 0.8333, 0.5, 0.268], ["H", 0.0, 0.8333, 0.268], ["H", 0.0, 0.3333, 0.268], ["O", 0.787, 0.4518, 0.7119], ["Sc", 0.1135, 0.3958, 0.8671], ["O", 0.8236, 0.16, 0.661], ["Sc", 0.5311, 0.6734, 0.6899], ["O", 0.1319, 0.0014, 0.9083], ["Hf", 0.938, 0.6282, 0.693], ["O", 0.0682, 0.2207, 0.9032], ["O", 0.0824, 0.3689, 0.7264], ["O", 0.9184, 0.2913, 0.8388], ["O", 0.0554, 0.7938, 0.8511], ["O", 0.5939, 0.5499, 0.7142], ["O", 0.3265, 0.9584, 0.8438], ["Sc", 0.4465, 0.483, 0.747], ["O", 0.5447, 0.1279, 0.7731], ["O", 0.3458, 0.1898, 0.6622], ["O", 0.2835, 0.383, 0.8505], ["Sc", 0.8035, 0.4669, 0.9333], ["Sc", 0.1749, 0.1492, 0.6913], ["O", 0.5916, 0.8226, 0.9089], ["O", 0.4064, 0.8754, 0.7314], ["O", 0.1551, 0.8184, 0.9623], ["O", 0.8825, 0.3014, 0.7773], ["O", 0.0199, 0.0079, 0.9618], ["O", 0.2216, 0.9664, 0.7776], ["O", 0.9359, 0.7934, 0.7904], ["Sc", 0.2303, 0.7483, 0.8585], ["O", 0.1458, 0.5066, 0.9051], ["O", 0.6906, 0.8354, 0.8322], ["Hf", 0.1276, 0.955, 0.821], ["O", 0.8457, 0.3378, 0.9065], ["O", 0.5017, 0.5031, 0.6605], ["O", 0.2364, 0.0032, 0.7145], ["O", 0.9255, 0.7573, 0.727], ["O", 0.6378, 0.6593, 0.7743], ["Sc", 0.077, 0.7802, 0.7567], ["Hf", 0.4865, 0.4102, 0.8725], ["O", 0.2915, 0.836, 0.8996], ["O", 0.5154, 0.5198, 0.9611], ["O", 0.1461, 0.819, 0.6617], ["Sc", 0.5996, 0.9716, 0.7539], ["O", 0.5415, 0.2138, 0.7197], ["Hf", 0.0036, 0.8348, 0.9367], ["Sc", 0.8805, 0.6578, 0.8761], ["O", 0.769, 0.1367, 0.7264], ["O", 0.3724, 0.2399, 0.9007], ["O", 0.0109, 0.512, 0.6632], ["O", 0.462, 0.5432, 0.8984], ["Sc", 0.9586, 0.0171, 0.8835], ["O", 0.8321, 0.6656, 0.6607], ["Sc", 0.7339, 0.3079, 0.7454], ["Sc", 0.8285, 0.0591, 0.8225], ["Sc", 0.4893, 0.1224, 0.82], ["O", 0.3432, 0.2893, 0.719], ["O", 0.7986, 0.9953, 0.7755], ["Sc", 0.1676, 0.4931, 0.6912], ["O", 0.9973, 0.4949, 0.9608], ["O", 0.4215, 0.3158, 0.7748], ["O", 0.6747, 0.844, 0.6612], ["Hf", 0.2821, 0.3222, 0.807], ["O", 0.4991, 0.9925, 0.9628], ["O", 0.4101, 0.7352, 0.8471], ["O", 0.6712, 0.8508, 0.7203], ["O", 0.6704, 0.3352, 0.9626], ["Hf", 0.2162, 0.1935, 0.9321], ["O", 0.3027, 0.159, 0.8234], ["O", 0.6881, 0.516, 0.8995], ["O", 0.8275, 0.6665, 0.961], ["O", 0.8326, 0.16, 0.9602], ["O", 0.1415, 0.6852, 0.7151], ["Sc", 0.3831, 0.0524, 0.889], ["O", 0.3407, 0.6685, 0.6637], ["Hf", 0.9536, 0.4635, 0.8091], ["O", 0.8038, 0.058, 0.8737], ["O", 0.327, 0.6668, 0.9622], ["Hf", 0.5029, 0.6886, 0.8135], ["Hf", 0.9674, 0.2016, 0.7526], ["O", 0.3611, 0.5875, 0.721], ["Sc", 0.7351, 0.222, 0.8697], ["O", 0.4698, 0.803, 0.7818], ["Hf", 0.3753, 0.1372, 0.7491], ["Sc", 0.8056, 0.8291, 0.751], ["Sc", 0.5875, 0.8983, 0.8685], ["Hf", 0.7492, 0.6009, 0.8039], ["O", 0.8463, 0.8074, 0.9035], ["O", 0.1043, 0.6278, 0.7788], ["O", 0.7777, 0.4685, 0.7794], ["Sc", 0.0023, 0.3317, 0.9333], ["O", 0.1682, 0.3319, 0.664], ["O", 0.0939, 0.2089, 0.7876], ["O", 0.8371, 0.5302, 0.8371], ["O", 0.6375, 0.067, 0.8322], ["O", 0.6589, 0.3389, 0.6586], ["O", 0.9902, 0.6611, 0.9126], ["Hf", 0.8133, 0.0179, 0.6908], ["Sc", 0.1995, 0.679, 0.932], ["O", 0.1203, 0.5511, 0.8392], ["O", 0.9895, 0.0161, 0.6627], ["Sc", 0.2933, 0.6685, 0.7557], ["O", 0.5585, 0.2536, 0.8574], ["O", 0.3291, 0.1655, 0.9636], ["Sc", 0.6433, 0.9947, 0.9367], ["O", 0.0033, 0.0295, 0.8392], ["O", 0.5729, 0.0606, 0.8964], ["O", 0.1621, 0.3188, 0.9612], ["O", 0.5574, 0.5228, 0.8293], ["Hf", 0.6196, 0.6634, 0.9269], ["O", 0.3383, 0.5191, 0.7845], ["Hf", 0.5479, 0.3658, 0.6908], ["O", 0.6712, 0.8329, 0.9621], ["O", 0.4707, 0.983, 0.6626], ["O", 0.9784, 0.0596, 0.7208], ["Hf", 0.31, 0.8852, 0.6931]]}, "structure_after_r2scan": {"lattice_angstrom": [[9.228, 5.328, 0.0], [-9.228, 5.328, 0.0], [0.0, 0.0, 43.923]], "sites_fractional": [["Si", 0.0016, 0.5015, 0.6249], ["Si", 0.1613, 0.8319, 0.6242], ["Si", 0.9967, 0.0015, 0.6245], ["Si", 0.1657, 0.3329, 0.626], ["Si", 0.3343, 0.6696, 0.6256], ["Si", 0.3348, 0.1703, 0.6236], ["Si", 0.4983, 0.5011, 0.6227], ["Si", 0.668, 0.8364, 0.6233], ["Si", 0.4967, 0.9999, 0.625], ["Si", 0.6666, 0.3349, 0.6232], ["Si", 0.8311, 0.6659, 0.6242], ["Si", 0.8307, 0.1673, 0.6242], ["C", 0.1676, 0.6683, 0.6103], ["C", 0.3303, 0.0002, 0.6105], ["C", 0.1658, 0.1674, 0.6106], ["C", 0.3306, 0.5012, 0.6106], ["C", 0.4997, 0.8345, 0.6104], ["C", 0.4997, 0.3352, 0.6089], ["C", 0.6659, 0.6681, 0.6097], ["C", 0.8328, 0.0019, 0.6093], ["C", 0.6639, 0.1661, 0.6102], ["C", 0.8351, 0.5011, 0.6099], ["C", 0.9972, 0.8347, 0.6102], ["C", 0.9998, 0.334, 0.6109], ["Si", 0.1671, 0.6667, 0.567], ["Si", 0.3326, 0.9999, 0.567], ["Si", 0.1663, 0.1668, 0.5671], ["Si", 0.3322, 0.5001, 0.5671], ["Si", 0.4996, 0.8333, 0.567], ["Si", 0.4998, 0.3335, 0.5663], ["Si", 0.6667, 0.6669, 0.5666], ["Si", 0.8333, 0.0002, 0.5666], ["Si", 0.6659, 0.1661, 0.5669], ["Si", 0.834, 0.5002, 0.5668], ["Si", 0.9995, 0.8337, 0.5669], ["Si", 0.0001, 0.3336, 0.5673], ["C", 0.1667, 0.5, 0.5524], ["C", 0.3333, 0.8333, 0.5524], ["C", 0.1667, 1.0, 0.5524], ["C", 0.3333, 0.3333, 0.5524], ["C", 0.5, 0.6667, 0.5524], ["C", 0.5, 0.1667, 0.5524], ["C", 0.6667, 0.5, 0.5524], ["C", 0.8333, 0.8333, 0.5524], ["C", 0.6667, 1.0, 0.5524], ["C", 0.8333, 0.3333, 0.5524], ["C", 0.0, 0.6667, 0.5524], ["C", 0.0, 0.1667, 0.5524], ["Si", 0.1667, 0.5, 0.5093], ["Si", 0.3333, 0.8333, 0.5093], ["Si", 0.1667, 1.0, 0.5093], ["Si", 0.3333, 0.3333, 0.5093], ["Si", 0.5, 0.6667, 0.5093], ["Si", 0.5, 0.1667, 0.5093], ["Si", 0.6667, 0.5, 0.5093], ["Si", 0.8333, 0.8333, 0.5093], ["Si", 0.6667, 1.0, 0.5093], ["Si", 0.8333, 0.3333, 0.5093], ["Si", 0.0, 0.6667, 0.5093], ["Si", 0.0, 0.1667, 0.5093], ["C", 0.1667, 0.6667, 0.4949], ["C", 0.3333, 0.0, 0.4949], ["C", 0.1667, 0.1667, 0.4949], ["C", 0.3333, 0.5, 0.4949], ["C", 0.5, 0.8333, 0.4949], ["C", 0.5, 0.3333, 0.4949], ["C", 0.6667, 0.6667, 0.4949], ["C", 0.8333, 0.0, 0.4949], ["C", 0.6667, 0.1667, 0.4949], ["C", 0.8333, 0.5, 0.4949], ["C", 0.0, 0.8333, 0.4949], ["C", 0.0, 0.3333, 0.4949], ["Si", 0.1667, 0.6667, 0.4519], ["Si", 0.3333, 0.0, 0.4519], ["Si", 0.1667, 0.1667, 0.4519], ["Si", 0.3333, 0.5, 0.4519], ["Si", 0.5, 0.8333, 0.4519], ["Si", 0.5, 0.3333, 0.4519], ["Si", 0.6667, 0.6667, 0.4519], ["Si", 0.8333, 0.0, 0.4519], ["Si", 0.6667, 0.1667, 0.4519], ["Si", 0.8333, 0.5, 0.4519], ["Si", 0.0, 0.8333, 0.4519], ["Si", 0.0, 0.3333, 0.4519], ["C", 1.0, 0.5, 0.4377], ["C", 0.1667, 0.8333, 0.4377], ["C", 0.0, 0.0, 0.4377], ["C", 0.1667, 0.3333, 0.4377], ["C", 0.3333, 0.6667, 0.4377], ["C", 0.3333, 0.1667, 0.4377], ["C", 0.5, 0.5, 0.4377], ["C", 0.6667, 0.8333, 0.4377], ["C", 0.5, 1.0, 0.4377], ["C", 0.6667, 0.3333, 0.4377], ["C", 0.8333, 0.6667, 0.4377], ["C", 0.8333, 0.1667, 0.4377], ["Si", 1.0, 0.5, 0.3946], ["Si", 0.1667, 0.8333, 0.3946], ["Si", 0.0, 0.0, 0.3946], ["Si", 0.1667, 0.3333, 0.3946], ["Si", 0.3333, 0.6667, 0.3946], ["Si", 0.3333, 0.1667, 0.3946], ["Si", 0.5, 0.5, 0.3946], ["Si", 0.6667, 0.8333, 0.3946], ["Si", 0.5, 1.0, 0.3946], ["Si", 0.6667, 0.3333, 0.3946], ["Si", 0.8333, 0.6667, 0.3946], ["Si", 0.8333, 0.1667, 0.3946], ["C", 0.1667, 0.6667, 0.3803], ["C", 0.3333, 0.0, 0.3803], ["C", 0.1667, 0.1667, 0.3803], ["C", 0.3333, 0.5, 0.3803], ["C", 0.5, 0.8333, 0.3803], ["C", 0.5, 0.3333, 0.3803], ["C", 0.6667, 0.6667, 0.3803], ["C", 0.8333, 0.0, 0.3803], ["C", 0.6667, 0.1667, 0.3803], ["C", 0.8333, 0.5, 0.3803], ["C", 0.0, 0.8333, 0.3803], ["C", 0.0, 0.3333, 0.3803], ["H", 0.1667, 0.6667, 0.3559], ["H", 0.3333, 0.0, 0.3559], ["H", 0.1667, 0.1667, 0.3559], ["H", 0.3333, 0.5, 0.3559], ["H", 0.5, 0.8333, 0.3559], ["H", 0.5, 0.3333, 0.3559], ["H", 0.6667, 0.6667, 0.3559], ["H", 0.8333, 0.0, 0.3559], ["H", 0.6667, 0.1667, 0.3559], ["H", 0.8333, 0.5, 0.3559], ["H", 0.0, 0.8333, 0.3559], ["H", 0.0, 0.3333, 0.3559], ["Si", 0.0005, 0.4982, 0.9994], ["Si", 0.1676, 0.83, 0.0004], ["Si", 0.0037, 0.002, 0.0], ["Si", 0.169, 0.3312, 0.9995], ["Si", 0.3347, 0.6655, 0.9992], ["Si", 0.3354, 0.1655, 0.0008], ["Si", 0.5021, 0.5009, 0.9986], ["Si", 0.6675, 0.8309, 0.9999], ["Si", 0.5001, 0.997, 0.9996], ["Si", 0.6654, 0.3304, 0.9995], ["Si", 0.83, 0.6639, 0.9999], ["Si", 0.8324, 0.1637, 0.9986], ["C", 0.1665, 0.6639, 0.0141], ["C", 0.3334, 0.9973, 0.014], ["C", 0.1683, 0.1663, 0.0146], ["C", 0.3342, 0.4983, 0.0133], ["C", 0.5011, 0.8313, 0.0142], ["C", 0.501, 0.3336, 0.0139], ["C", 0.6671, 0.6656, 0.0144], ["C", 0.8351, 0.9994, 0.0134], ["C", 0.6673, 0.1649, 0.0138], ["C", 0.8341, 0.4993, 0.0135], ["C", 0.9996, 0.8318, 0.0134], ["C", 0.0005, 0.3312, 0.0129], ["Si", 0.1665, 0.666, 0.0571], ["Si", 0.3334, 0.9993, 0.0572], ["Si", 0.1668, 0.1668, 0.0574], ["Si", 0.3336, 0.4996, 0.0567], ["Si", 0.5001, 0.8328, 0.057], ["Si", 0.5002, 0.3337, 0.057], ["Si", 0.6665, 0.6663, 0.0572], ["Si", 0.8335, 0.0, 0.0569], ["Si", 0.6669, 0.1662, 0.0569], ["Si", 0.8335, 0.5, 0.0569], ["Si", 0.9996, 0.8329, 0.0571], ["Si", 0.9999, 0.3328, 0.0567], ["C", 0.1667, 0.5, 0.0715], ["C", 0.3333, 0.8333, 0.0715], ["C", 0.1667, 1.0, 0.0715], ["C", 0.3333, 0.3333, 0.0715], ["C", 0.5, 0.6667, 0.0715], ["C", 0.5, 0.1667, 0.0715], ["C", 0.6667, 0.5, 0.0715], ["C", 0.8333, 0.8333, 0.0715], ["C", 0.6667, 1.0, 0.0715], ["C", 0.8333, 0.3333, 0.0715], ["C", 0.0, 0.6667, 0.0715], ["C", 0.0, 0.1667, 0.0715], ["Si", 0.1667, 0.5, 0.1146], ["Si", 0.3333, 0.8333, 0.1146], ["Si", 0.1667, 1.0, 0.1146], ["Si", 0.3333, 0.3333, 0.1146], ["Si", 0.5, 0.6667, 0.1146], ["Si", 0.5, 0.1667, 0.1146], ["Si", 0.6667, 0.5, 0.1146], ["Si", 0.8333, 0.8333, 0.1146], ["Si", 0.6667, 1.0, 0.1146], ["Si", 0.8333, 0.3333, 0.1146], ["Si", 0.0, 0.6667, 0.1146], ["Si", 0.0, 0.1667, 0.1146], ["C", 0.1667, 0.6667, 0.129], ["C", 0.3333, 0.0, 0.129], ["C", 0.1667, 0.1667, 0.129], ["C", 0.3333, 0.5, 0.129], ["C", 0.5, 0.8333, 0.129], ["C", 0.5, 0.3333, 0.129], ["C", 0.6667, 0.6667, 0.129], ["C", 0.8333, 0.0, 0.129], ["C", 0.6667, 0.1667, 0.129], ["C", 0.8333, 0.5, 0.129], ["C", 0.0, 0.8333, 0.129], ["C", 0.0, 0.3333, 0.129], ["Si", 0.1667, 0.6667, 0.172], ["Si", 0.3333, 0.0, 0.172], ["Si", 0.1667, 0.1667, 0.172], ["Si", 0.3333, 0.5, 0.172], ["Si", 0.5, 0.8333, 0.172], ["Si", 0.5, 0.3333, 0.172], ["Si", 0.6667, 0.6667, 0.172], ["Si", 0.8333, 0.0, 0.172], ["Si", 0.6667, 0.1667, 0.172], ["Si", 0.8333, 0.5, 0.172], ["Si", 0.0, 0.8333, 0.172], ["Si", 0.0, 0.3333, 0.172], ["C", 1.0, 0.5, 0.1862], ["C", 0.1667, 0.8333, 0.1862], ["C", 0.0, 0.0, 0.1862], ["C", 0.1667, 0.3333, 0.1862], ["C", 0.3333, 0.6667, 0.1862], ["C", 0.3333, 0.1667, 0.1862], ["C", 0.5, 0.5, 0.1862], ["C", 0.6667, 0.8333, 0.1862], ["C", 0.5, 1.0, 0.1862], ["C", 0.6667, 0.3333, 0.1862], ["C", 0.8333, 0.6667, 0.1862], ["C", 0.8333, 0.1667, 0.1862], ["Si", 1.0, 0.5, 0.2293], ["Si", 0.1667, 0.8333, 0.2293], ["Si", 0.0, 0.0, 0.2293], ["Si", 0.1667, 0.3333, 0.2293], ["Si", 0.3333, 0.6667, 0.2293], ["Si", 0.3333, 0.1667, 0.2293], ["Si", 0.5, 0.5, 0.2293], ["Si", 0.6667, 0.8333, 0.2293], ["Si", 0.5, 1.0, 0.2293], ["Si", 0.6667, 0.3333, 0.2293], ["Si", 0.8333, 0.6667, 0.2293], ["Si", 0.8333, 0.1667, 0.2293], ["C", 0.1667, 0.6667, 0.2437], ["C", 0.3333, 0.0, 0.2437], ["C", 0.1667, 0.1667, 0.2437], ["C", 0.3333, 0.5, 0.2437], ["C", 0.5, 0.8333, 0.2437], ["C", 0.5, 0.3333, 0.2437], ["C", 0.6667, 0.6667, 0.2437], ["C", 0.8333, 0.0, 0.2437], ["C", 0.6667, 0.1667, 0.2437], ["C", 0.8333, 0.5, 0.2437], ["C", 0.0, 0.8333, 0.2437], ["C", 0.0, 0.3333, 0.2437], ["H", 0.1667, 0.6667, 0.268], ["H", 0.3333, 0.0, 0.268], ["H", 0.1667, 0.1667, 0.268], ["H", 0.3333, 0.5, 0.268], ["H", 0.5, 0.8333, 0.268], ["H", 0.5, 0.3333, 0.268], ["H", 0.6667, 0.6667, 0.268], ["H", 0.8333, 0.0, 0.268], ["H", 0.6667, 0.1667, 0.268], ["H", 0.8333, 0.5, 0.268], ["H", 0.0, 0.8333, 0.268], ["H", 0.0, 0.3333, 0.268], ["O", 0.8428, 0.4612, 0.7158], ["Sc", 0.1227, 0.3927, 0.8679], ["O", 0.8257, 0.1573, 0.6613], ["Sc", 0.5405, 0.6698, 0.6904], ["O", 0.1348, 0.9997, 0.9089], ["Hf", 0.9505, 0.6328, 0.6924], ["O", 0.0716, 0.219, 0.9034], ["O", 0.0971, 0.3776, 0.7295], ["O", 0.9278, 0.2864, 0.84], ["O", 0.0634, 0.7917, 0.8515], ["O", 0.5966, 0.535, 0.7135], ["O", 0.3378, 0.9528, 0.8441], ["Sc", 0.4528, 0.4737, 0.7471], ["O", 0.5477, 0.1154, 0.7727], ["O", 0.3434, 0.1866, 0.6614], ["O", 0.2907, 0.3762, 0.8503], ["Sc", 0.8064, 0.4641, 0.9337], ["Sc", 0.1722, 0.1258, 0.692], ["O", 0.5949, 0.8165, 0.9087], ["O", 0.421, 0.8734, 0.73], ["O", 0.1558, 0.8164, 0.9625], ["O", 0.8888, 0.2906, 0.779], ["O", 0.021, 0.006, 0.962], ["O", 0.2258, 0.9583, 0.7768], ["O", 0.941, 0.7845, 0.7907], ["Sc", 0.2371, 0.744, 0.8587], ["O", 0.1477, 0.5036, 0.9056], ["O", 0.6952, 0.8328, 0.8317], ["Hf", 0.1311, 0.948, 0.8205], ["O", 0.8462, 0.3324, 0.9072], ["O", 0.4976, 0.5017, 0.6602], ["O", 0.2528, 0.9984, 0.7129], ["O", 0.9368, 0.7613, 0.7268], ["O", 0.6433, 0.6495, 0.774], ["Sc", 0.0805, 0.769, 0.7569], ["Hf", 0.4924, 0.406, 0.8731], ["O", 0.2947, 0.8329, 0.8998], ["O", 0.5154, 0.518, 0.9617], ["O", 0.1486, 0.8192, 0.6619], ["Sc", 0.6061, 0.9647, 0.7543], ["O", 0.5578, 0.2339, 0.7206], ["Hf", 0.005, 0.8337, 0.9373], ["Sc", 0.8863, 0.6564, 0.8766], ["O", 0.7782, 0.1325, 0.7266], ["O", 0.3767, 0.2343, 0.9007], ["O", 0.0161, 0.5117, 0.6627], ["O", 0.4636, 0.5336, 0.8996], ["Sc", 0.965, 0.0141, 0.8832], ["O", 0.8308, 0.6607, 0.6612], ["Sc", 0.7484, 0.3081, 0.745], ["Sc", 0.8358, 0.0572, 0.8219], ["Sc", 0.4963, 0.1172, 0.8198], ["O", 0.3359, 0.2762, 0.719], ["O", 0.8068, 0.9895, 0.7755], ["Sc", 0.1675, 0.4872, 0.6915], ["O", 0.9986, 0.4932, 0.9609], ["O", 0.4258, 0.3048, 0.7748], ["O", 0.6754, 0.8422, 0.6613], ["Hf", 0.2872, 0.3127, 0.8069], ["O", 0.5028, 0.9922, 0.9627], ["O", 0.4161, 0.7282, 0.847], ["O", 0.6811, 0.8447, 0.7203], ["O", 0.6707, 0.3354, 0.9628], ["Hf", 0.2212, 0.1932, 0.9321], ["O", 0.3066, 0.1494, 0.8238], ["O", 0.6933, 0.5143, 0.8996], ["O", 0.8264, 0.6658, 0.961], ["O", 0.8323, 0.158, 0.9605], ["O", 0.1525, 0.6815, 0.7154], ["Sc", 0.3902, 0.0487, 0.8887], ["O", 0.3399, 0.6742, 0.6643], ["Hf", 0.9603, 0.457, 0.8098], ["O", 0.8089, 0.0525, 0.8739], ["O", 0.3284, 0.666, 0.9625], ["Hf", 0.5085, 0.6819, 0.8135], ["Hf", 0.977, 0.2, 0.7525], ["O", 0.3714, 0.5823, 0.7207], ["Sc", 0.7413, 0.2175, 0.8699], ["O", 0.4742, 0.7933, 0.7812], ["Hf", 0.3849, 0.129, 0.7484], ["Sc", 0.8117, 0.8228, 0.7515], ["Sc", 0.5937, 0.8926, 0.8681], ["Hf", 0.7544, 0.592, 0.804], ["O", 0.8508, 0.8054, 0.9032], ["O", 0.1101, 0.6193, 0.7795], ["O", 0.7814, 0.457, 0.7806], ["Sc", 0.0042, 0.3278, 0.9337], ["O", 0.1679, 0.3318, 0.6639], ["O", 0.0999, 0.1994, 0.7876], ["O", 0.846, 0.527, 0.8377], ["O", 0.646, 0.0653, 0.8321], ["O", 0.6599, 0.3394, 0.6599], ["O", 0.9937, 0.6591, 0.9131], ["Hf", 0.8186, 0.0155, 0.6904], ["Sc", 0.2003, 0.6763, 0.9323], ["O", 0.1267, 0.5462, 0.8398], ["O", 0.9904, 0.0111, 0.6624], ["Sc", 0.297, 0.6564, 0.7553], ["O", 0.5643, 0.2484, 0.8577], ["O", 0.3306, 0.1647, 0.9638], ["Sc", 0.6454, 0.9902, 0.9368], ["O", 0.0074, 0.0222, 0.8388], ["O", 0.5784, 0.0543, 0.8962], ["O", 0.1632, 0.3168, 0.9615], ["O", 0.5662, 0.5202, 0.83], ["Hf", 0.6224, 0.6596, 0.9277], ["O", 0.3442, 0.5101, 0.7844], ["Hf", 0.5235, 0.3497, 0.6881], ["O", 0.6724, 0.8311, 0.9624], ["O", 0.4769, 0.9865, 0.6621], ["O", 0.9876, 0.0603, 0.7203], ["Hf", 0.3192, 0.87, 0.6916]]}, "definitions": "The barrier for holes is the channel's valence edge less the insulator's, and that for electrons is the insulator's conduction edge less the channel's. By our own rule, the glass's valence edge passes over one filled level for every 20 anions, which in oxides usually puts it 0.2 to 0.7 eV under the highest, and with nitrogen can put it further. Its conduction edge passes over up to as many empty levels that are spread over fewer than ten atoms.", "run_times": ["r²SCAN and HSE06 on the channel's crystal (8 atoms): 8 s on 16 vCPUs (Intel Xeon).", "melt, quench and vibrations of the glass with PET-MAD, 6 runs (108 atoms): 1,511 to 1,806 s each on 4 vCPUs (AMD EPYC).", "r²SCAN relaxation of the glass in the DFT code, 6 runs (108 atoms): 99 to 429 s each on 16 vCPUs (AMD EPYC).", "levels of the glass in the DFT code, once with HSE06 and twice with dielectric-dependent PBE0, 6 runs (108 atoms): 391 to 631 s each on 16 vCPUs (AMD EPYC).", "melt and quench of the insulator on the channel with PET-MAD, 10 runs (280 atoms): 1,026 to 1,794 s each on 16 vCPUs (AMD EPYC, Intel Xeon).", "r²SCAN relaxation of the stack in the DFT code, 10 runs (376 atoms): 230 to 771 s each on 16 vCPUs (AMD EPYC, Intel Xeon)."]}